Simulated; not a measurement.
{"formula": "Sc2Co", "space_group": "I4/mcm", "property": "magnetic order and moments", "units": {"net spin moment": "μB per formula unit", "spin moment of Sc": "μB", "spin moment of Co": "μB"}, "notes": ["An atom's calculated moment is the spin within a sphere whose radius is about 0.4 of its shortest bond. That isn't what is measured: in an ionic crystal it leaves out part of the ion's spin, a tenth in one test. So no difference from a measured moment is worked out.", "The measured volume is a single paper's, mostly at room temperature, and other papers' can differ from it by 1 or 2%.", "A ground state's magnetic order is among collinear orders.", "A ground state's net spin moment is of the spins alone.", "A ground state's spin moment of Sc is of the spin within an atomic sphere.", "A ground state's spin moment of Co is of the spin within an atomic sphere.", "A hybrid's magnetic order is among a few collinear orders from r²SCAN's search.", "The starting structure is a measured one from the Crystallography Open Database, with 6 atoms in the primitive cell.", "Each ground state has the lowest of a few collinear magnetic orders, which needn't be the real crystal's.", "A method without structure_from relaxed the crystal itself. Its time sums all of its runs on this crystal, with any search of magnetic orders. A method with structure_from starts from that ground state, whose runs its time leaves out, and so does one with relaxed_again_from, which then relaxes the crystal by its own method. Runs on elements and free atoms, which many crystals share, are mostly left out too. Machines differ, so like runs' times can differ severalfold. K-points are counted before symmetry."], "calculated": {"the local density approximation": [{"method": "LDA", "program": "our DFT code", "values": {"magnetic order": "none", "net spin moment": 0.0, "spin moment of Sc": 0.0, "spin moment of Co": 0.0}, "volume_above_measured_percent": -10.1, "vCPU_hours": 0.31, "longest_run": "Our DFT code, LDA single point (12 atoms, 180 k-points, spin-polarised, light settings): 34 s on 4 vCPUs (Intel Xeon)"}], "GGAs": [{"method": "AM05", "program": "VASP 6.6.1", "values": {"magnetic order": "none", "net spin moment": 0.0, "spin moment of Sc": 0.0, "spin moment of Co": 0.0}, "volume_above_measured_percent": -6.0}, {"method": "BLYP", "program": "our DFT code", "values": {"magnetic order": "none", "net spin moment": 0.0, "spin moment of Sc": 0.0, "spin moment of Co": 0.0}, "volume_above_measured_percent": 0.4, "vCPU_hours": 0.34, "longest_run": "Our DFT code, BLYP single point (12 atoms, 128 k-points, spin-polarised, light settings): 32 s on 4 vCPUs (Intel Xeon)"}, {"method": "PBE", "program": "VASP 6.6.1", "values": {"magnetic order": "none", "net spin moment": 0.0, "spin moment of Sc": 0.0, "spin moment of Co": 0.0}, "volume_above_measured_percent": -2.1}, {"method": "PBE", "program": "our DFT code", "values": {"magnetic order": "none", "net spin moment": 0.0, "spin moment of Sc": 0.0, "spin moment of Co": 0.0}, "volume_above_measured_percent": -2.2, "vCPU_hours": 0.34, "longest_run": "Our DFT code, PBE single point (12 atoms, 144 k-points, spin-polarised, light settings): 35 s on 4 vCPUs (Intel Xeon)"}, {"method": "PBEsol", "program": "our DFT code", "values": {"magnetic order": "none", "net spin moment": 0.0, "spin moment of Sc": 0.0, "spin moment of Co": 0.0}, "volume_above_measured_percent": -6.3, "vCPU_hours": 0.35, "longest_run": "Our DFT code, PBEsol single point (12 atoms, 144 k-points, spin-polarised, light settings): 35 s on 4 vCPUs (Intel Xeon)"}, {"method": "PBEsol", "program": "VASP 6.6.1", "values": {"magnetic order": "none", "net spin moment": 0.0, "spin moment of Sc": 0.0, "spin moment of Co": 0.0}, "volume_above_measured_percent": -6.2}, {"method": "revPBE", "program": "our DFT code", "values": {"magnetic order": "none", "net spin moment": 0.0, "spin moment of Sc": 0.0, "spin moment of Co": 0.0}, "volume_above_measured_percent": 0.2, "vCPU_hours": 0.34, "longest_run": "Our DFT code, revPBE single point (12 atoms, 128 k-points, spin-polarised, light settings): 28 s on 4 vCPUs (Intel Xeon)"}, {"method": "RPBE", "program": "our DFT code", "values": {"magnetic order": "none", "net spin moment": 0.0, "spin moment of Sc": 0.0, "spin moment of Co": 0.0}, "volume_above_measured_percent": 1.1, "vCPU_hours": 0.32, "longest_run": "Our DFT code, RPBE single point (12 atoms, 128 k-points, spin-polarised, light settings): 30 s on 4 vCPUs (Intel Xeon)"}], "GGAs with dispersion forces": [{"method": "BEEF-vdW", "program": "VASP 6.6.1", "values": {"magnetic order": "none", "net spin moment": 0.0, "spin moment of Sc": 0.0, "spin moment of Co": 0.0}, "volume_above_measured_percent": -2.0}, {"method": "optB86b-vdW", "program": "VASP 6.6.1", "values": {"magnetic order": "none", "net spin moment": 0.0, "spin moment of Sc": 0.0, "spin moment of Co": 0.0}, "volume_above_measured_percent": -5.0}, {"method": "optB88-vdW", "program": "VASP 6.6.1", "values": {"magnetic order": "none", "net spin moment": 0.0, "spin moment of Sc": 0.0, "spin moment of Co": 0.0}, "volume_above_measured_percent": -4.2}, {"method": "PBE+D3", "program": "our DFT code", "values": {"magnetic order": "none", "net spin moment": 0.0, "spin moment of Sc": 0.0, "spin moment of Co": 0.0}, "volume_above_measured_percent": -6.3, "vCPU_hours": 0.34, "longest_run": "Our DFT code, PBE+D3 single point (12 atoms, 144 k-points, spin-polarised, light settings): 33 s on 4 vCPUs (Intel Xeon)"}, {"method": "rev-vdW-DF2", "program": "VASP 6.6.1", "values": {"magnetic order": "none", "net spin moment": 0.0, "spin moment of Sc": 0.0, "spin moment of Co": 0.0}, "volume_above_measured_percent": -4.7}, {"method": "revPBE+D3", "program": "our DFT code", "values": {"magnetic order": "none", "net spin moment": 0.0, "spin moment of Sc": 0.0, "spin moment of Co": 0.0}, "volume_above_measured_percent": -7.6, "vCPU_hours": 0.35, "longest_run": "Our DFT code, revPBE+D3 single point (12 atoms, 144 k-points, spin-polarised, light settings): 31 s on 4 vCPUs (Intel Xeon)"}, {"method": "rVV10", "program": "VASP 6.6.1", "values": {"magnetic order": "none", "net spin moment": 0.0, "spin moment of Sc": 0.0, "spin moment of Co": 0.0}, "volume_above_measured_percent": -2.2}, {"method": "vdW-DF-cx", "program": "VASP 6.6.1", "values": {"magnetic order": "none", "net spin moment": 0.0, "spin moment of Sc": 0.0, "spin moment of Co": 0.0}, "volume_above_measured_percent": -5.9}, {"method": "vdW-DF2", "program": "VASP 6.6.1", "values": {"magnetic order": "none", "net spin moment": 0.0, "spin moment of Sc": 0.0, "spin moment of Co": 0.0}, "volume_above_measured_percent": 1.5}, {"method": "vdW-DF3-opt2", "program": "VASP 6.6.1", "values": {"magnetic order": "none", "net spin moment": 0.0, "spin moment of Sc": 0.0, "spin moment of Co": 0.0}, "volume_above_measured_percent": -5.2}], "meta-GGAs": [{"method": "LAK", "program": "VASP 6.6.1", "qualified_as": {"magnetic order": "its energy against the other sort of order wasn't established", "net spin moment": "in its own antiferromagnetic order"}, "values": {"magnetic order": "antiferromagnetic", "net spin moment": 0.0, "spin moment of Sc": 0.0, "spin moment of Co": 1.51}, "volume_above_measured_percent": 5.6, "notes_on_the_results": {"notes": ["Parallel spins lie much closer to this order in the list than the final runs imply. So the final difference may be too large for a coupling of the spins, and isn't counted as one."]}}, {"method": "revTPSS", "program": "VASP 6.6.1", "values": {"magnetic order": "none", "net spin moment": 0.0, "spin moment of Sc": 0.0, "spin moment of Co": 0.0}, "volume_above_measured_percent": -5.0}, {"method": "r²SCAN", "program": "our DFT code", "qualified_as": {"magnetic order": "its energy against the other sort of order wasn't established", "net spin moment": "in its own antiferromagnetic order"}, "notes": ["In our tests r²SCAN made most magnetic metals' net moments too large, a few by over half. A weak moment can be several times too large, and even a large one may not be real."], "values": {"magnetic order": "antiferromagnetic", "net spin moment": 0.0, "spin moment of Sc": 0.0, "spin moment of Co": 0.87}, "volume_above_measured_percent": -1.6, "vCPU_hours": 0.76, "H100_GPU_hours": 0.002, "longest_run": "Our DFT code, r²SCAN single point (6 atoms, 7×7×7 k-mesh, spin-polarised, light settings): 74 s on 4 vCPUs (AMD EPYC 7R43)"}, {"method": "r²SCAN", "program": "VASP 6.6.1", "qualified_as": {"magnetic order": "its energy against the other sort of order wasn't established", "net spin moment": "in its own antiferromagnetic order"}, "notes": ["In our tests r²SCAN made most magnetic metals' net moments too large, a few by over half. A weak moment can be several times too large, and even a large one may not be real."], "values": {"magnetic order": "antiferromagnetic", "net spin moment": 0.0, "spin moment of Sc": 0.0, "spin moment of Co": 0.9}, "volume_above_measured_percent": -1.4}, {"method": "r²SCAN+D3", "program": "our DFT code", "qualified_as": {"magnetic order": "its energy against the other sort of order wasn't established", "net spin moment": "in its own antiferromagnetic order"}, "notes": ["In our tests, without D3, r²SCAN made most magnetic metals' net moments too large, a few by over half. A weak moment can be several times too large, and even a large one may not be real."], "values": {"magnetic order": "antiferromagnetic", "net spin moment": 0.0, "spin moment of Sc": 0.0, "spin moment of Co": 0.77}, "volume_above_measured_percent": -3.7, "vCPU_hours": 1.3, "longest_run": "Our DFT code, r²SCAN+D3 single point (12 atoms, 144 k-points, spin-polarised, light settings): 65 s on 4 vCPUs (Intel Xeon)"}, {"method": "r²SCAN+D4", "program": "our DFT code", "qualified_as": {"magnetic order": "its energy against the other sort of order wasn't established", "net spin moment": "in its own antiferromagnetic order"}, "notes": ["In our tests, without D4, r²SCAN made most magnetic metals' net moments too large, a few by over half. A weak moment can be several times too large, and even a large one may not be real."], "values": {"magnetic order": "antiferromagnetic", "net spin moment": 0.0, "spin moment of Sc": 0.0, "spin moment of Co": 0.83}, "volume_above_measured_percent": -2.6, "vCPU_hours": 1.1, "longest_run": "Our DFT code, r²SCAN+D4 single point (12 atoms, 144 k-points, spin-polarised, light settings): 75 s on 4 vCPUs (Intel Xeon)"}, {"method": "r²SCAN+rVV10", "program": "our DFT code", "qualified_as": {"magnetic order": "its energy against the other sort of order wasn't established", "net spin moment": "in its own antiferromagnetic order"}, "notes": ["In our tests, without rVV10, r²SCAN made most magnetic metals' net moments too large, a few by over half. A weak moment can be several times too large, and even a large one may not be real."], "values": {"magnetic order": "antiferromagnetic", "net spin moment": 0.0, "spin moment of Sc": 0.0, "spin moment of Co": 0.83}, "volume_above_measured_percent": -2.7, "vCPU_hours": 1.1, "longest_run": "Our DFT code, r²SCAN+rVV10 single point (6 atoms, 768 k-points, spin-polarised): 46 s on 4 vCPUs (Intel Xeon)"}], "hybrid functionals": [{"method": "B3LYP", "program": "our DFT code", "qualified_as": {"magnetic order": "its energy against the other sort of order wasn't established", "net spin moment": "in its own antiferromagnetic order"}, "values": {"magnetic order": "antiferromagnetic", "net spin moment": 0.0, "spin moment of Sc": 0.0, "spin moment of Co": 1.3}, "volume_above_measured_percent": 2.5, "vCPU_hours": 16, "H100_GPU_hours": 0.002, "longest_run": "Our DFT code, B3LYP relaxation (12 atoms, 54 k-points, spin-polarised, 6 steps): 18 min on 16 vCPUs (Intel Xeon)"}, {"method": "HSE06", "program": "our DFT code", "qualified_as": {"magnetic order": "its energy against the other sort of order wasn't established"}, "values": {"magnetic order": "ferrimagnetic", "net spin moment": 0.17, "spin moment of Sc": 0.45, "spin moment of Co": 1.7}, "volume_above_measured_percent": 6.3, "vCPU_hours": 16, "H100_GPU_hours": 0.002, "longest_run": "Our DFT code, HSE06 relaxation (12 atoms, 54 k-points, spin-polarised, 7 steps): 22 min on 16 vCPUs (Intel Xeon)"}, {"method": "HSE06+D3", "program": "our DFT code", "qualified_as": {"magnetic order": "its energy against the other sort of order wasn't established", "net spin moment": "in its own antiferromagnetic order"}, "values": {"magnetic order": "antiferromagnetic", "net spin moment": 0.0, "spin moment of Sc": 0.0, "spin moment of Co": 1.48}, "volume_above_measured_percent": -2.9, "vCPU_hours": 13, "longest_run": "Our DFT code, HSE06+D3 relaxation (12 atoms, 54 k-points, spin-polarised, 5 steps): 17 min on 16 vCPUs (Intel Xeon)"}, {"method": "HSEsol", "program": "our DFT code", "qualified_as": {"magnetic order": "its energy against the other sort of order wasn't established", "net spin moment": "in its own antiferromagnetic order"}, "values": {"magnetic order": "antiferromagnetic", "net spin moment": 0.0, "spin moment of Sc": 0.0, "spin moment of Co": 1.46}, "volume_above_measured_percent": -0.7, "vCPU_hours": 18, "H100_GPU_hours": 0.002, "longest_run": "Our DFT code, HSEsol relaxation (12 atoms, 54 k-points, spin-polarised, 6 steps): 30 min on 16 vCPUs (Intel Xeon)"}, {"method": "PBE0", "program": "our DFT code", "qualified_as": {"magnetic order": "its energy against the other sort of order wasn't established"}, "values": {"magnetic order": "ferrimagnetic", "net spin moment": 0.01, "spin moment of Sc": 0.01, "spin moment of Co": 1.58}, "volume_above_measured_percent": 3.1, "vCPU_hours": 18, "H100_GPU_hours": 0.002, "longest_run": "Our DFT code, PBE0 relaxation (12 atoms, 54 k-points, spin-polarised, 6 steps): 24 min on 16 vCPUs (Intel Xeon)"}, {"method": "r²SCAN0", "program": "our DFT code", "qualified_as": {"magnetic order": "its energy against the other sort of order wasn't established"}, "values": {"magnetic order": "ferrimagnetic", "net spin moment": 0.07, "spin moment of Sc": 0.45, "spin moment of Co": 1.83}, "volume_above_measured_percent": 7.5, "vCPU_hours": 10, "H100_GPU_hours": 0.002, "longest_run": "Our DFT code, r²SCAN0 relaxation (12 atoms, 54 k-points, spin-polarised, 6 steps): 15 min on 16 vCPUs (AMD EPYC)"}, {"method": "r²SCANh", "program": "our DFT code", "qualified_as": {"magnetic order": "its energy against the other sort of order wasn't established", "net spin moment": "in its own antiferromagnetic order"}, "values": {"magnetic order": "antiferromagnetic", "net spin moment": 0.0, "spin moment of Sc": 0.0, "spin moment of Co": 1.46}, "volume_above_measured_percent": 1.7, "vCPU_hours": 6.6, "H100_GPU_hours": 0.002, "longest_run": "Our DFT code, r²SCANh relaxation (12 atoms, 54 k-points, spin-polarised, 7 steps): 13 min on 16 vCPUs (Intel Xeon)"}]}, "without_a_value": [{"methods": ["PBE+U in our DFT code"], "why": "Our set-up doesn't run it: PBE+U's Hubbard U and elements' energies were fitted to oxides, and don't hold in an alloy."}, {"methods": ["SCAN in VASP"], "why": "Our set-up doesn't run it."}, {"methods": ["MS2 in VASP"], "why": "It gave no result. The electrons settled in another state when the bands were calculated."}, {"methods": ["r²SCAN-L in VASP"], "why": "Our set-up doesn't run it."}, {"methods": ["OFR2 in VASP"], "why": "Our set-up doesn't run it."}]}